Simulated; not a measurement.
{"formula": "Sc2MgGeC", "space_group": "P4/mmm", "property": "optical response and colour of a metal", "method": {"name": "r²SCAN", "program": "dft", "known_error": "In our tests on 21 metals, its reflectance near 633 nm missed the measured one by 4 percentage points in the median, but by 19 to 28 in copper, TiN and AuAl₂, and in an earlier test by 38 in VN."}, "notes": ["The spectrum is that of independent particles, without local fields or spin–orbit coupling. The free electrons' damping isn't calculated, but taken as 0.1 eV. The transitions between bands are smeared by 0.1 eV, and their lifetimes, which would smooth peaks and dips, are left out.", "A reflectance is a flat surface's at normal incidence, and the colour is that of its mirror reflection in daylight. They and ε are means over polarisations. The film is free-standing and has that mean ε, and the sunlight is AM1.5G. The sphere is far smaller than the wavelength, and a value for a range is a mean over photon energy.", "The lowest plasmon is taken as the first energy at which ε₁ rises through zero with an ε₂ under 2, or under 5 if that zero is sharp. The strongest peak of energy loss can lie far higher. Over 8 eV ε₁ often grazes zero, so the plasmon can be many eV wide, and another zero could have counted. Its energy hasn't been tested against measurement."], "structure": {"cell": {"a": 4.469, "c": 4.239}, "sites": [["Sc", "2e", 0, 0.5, 0.5], ["Mg", "1a", 0, 0, 0], ["Ge", "1c", 0.5, 0.5, 0], ["C", "1b", 0, 0, 0.5]], "relaxed_in": "r²SCAN", "starting_structure": "a calculated one from the Open Quantum Materials Database"}, "values": {"unscreened_plasma_energy_of_free_electrons_eV": 1.93, "least_unscreened_plasma_energy_over_polarisations_eV": 1.8, "polarisation_of_plasmon_and_onset": "along c", "lowest_plasmon_eV": 8.24, "interband_onset_eV": null, "reflectance_percent": {"450 nm": 49, "550 nm": 49, "633 nm": 46, "650 nm": 45}, "permittivity_at_633_nm": {"ε1": 13, "ε2": 17}, "interband_ε2": {"0.5 eV": 12, "0.75 eV": 12, "1 eV": 17, "1.25 eV": 18, "1.5 eV": 18, "2 eV": 18, "3 eV": 17, "5 eV": 7.9}, "colour_CIELAB": {"L*": 75, "a*": -1, "b*": -1, "C*": 1}, "sunlight_absorbed_by_an_opaque_piece_percent": 53, "daylight_through_a_10_nm_film_percent": 22, "width_of_hyperbolic_range_eV": 0.0, "absorption_of_a_small_sphere_in_water_um2_per_um3": {"400 to 700 nm": 11, "700 to 1350 nm": 4.1}, "mean_interband_ε2_from_800_to_2500_nm": 15}, "ground_state": {"method": "r²SCAN", "program": "dft", "energy_above_hull_meV_per_atom": 0, "magnetic_order": "none"}, "notes_on_the_results": {"notes": ["The free electrons' plasma energy is 1.93 eV (1.8 across c and 2.2 along c). The plasmon is given for light polarised along c, where the crystal conducts best. That polarisation's ε₁ first rises through zero at 0.49 eV, but with an ε₂ of 14 that is too damped to count as a plasmon. The lowest zero that is sharp, or has little loss, is the plasmon at 8.24 eV.", "Up to 8 eV, the mean ε₂ of the transitions between bands has local peaks of 18 at 1.2 eV and 21 at 2.2 eV. For light polarised along c, the ε₂ of the transitions between bands is already over 1 at 0.3 eV, the lowest energy that is looked at, so no onset is given. A clear window, in which it stays under 1 just above the plasmon, is looked for only where the plasmon lies under 5 eV.", "At 633 nm, depending on the polarisation, it reflects 48% across c and 42% along c, a contrast of 5 points by the unrounded values.", "The absorption of a small sphere of it in water has no strong, clear peak between 0.5 and 5 eV, but rises to 67 μm² per μm³ by 5 eV. The sphere's plasmon needs ε₁ near −3.5 and a small ε₂.", "From 3.05 eV to 3.36 eV, ε₁ is negative for one polarisation and positive for another, and that is the widest of several such stretches. But to count as hyperbolic it has to be larger in size than ε₂ in both, and no such range is 0.05 eV wide. Within that stretch it comes nearest at 3.20 eV, where ε is 0.38 + 15i across c and −0.54 + 13i along c."]}, "run_times": {"this_property": ["r²SCAN single point with independent-particle optics (5 atoms, 686 k-points, 36 empty bands): 4.6 min on 4 vCPUs (AMD EPYC)."]}}